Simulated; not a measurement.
{"formula": "Hf2CSb", "space_group": "R-3m", "property": "optical response and colour of a metal", "method": {"name": "r²SCAN", "program": "dft", "known_error": "In our tests on 21 metals, its reflectance near 633 nm missed the measured one by 4 percentage points in the median, but by 19 to 28 in copper, TiN and AuAl₂, and in an earlier test by 38 in VN."}, "notes": ["The spectrum is that of independent particles, without local fields or spin–orbit coupling. The free electrons' damping isn't calculated, but taken as 0.1 eV. The transitions between bands are smeared by 0.1 eV, and their lifetimes, which would smooth peaks and dips, are left out.", "A reflectance is a flat surface's at normal incidence, and the colour is that of its mirror reflection in daylight. They and ε are means over polarisations. The film is free-standing and has that mean ε, and the sunlight is AM1.5G. The sphere is far smaller than the wavelength, and a value for a range is a mean over photon energy. The dip is the lowest clear local minimum from 390 to 750 nm, and its place is only rough.", "The lowest plasmon is taken as the first energy at which ε₁ rises through zero with an ε₂ under 2, or under 5 if that zero is sharp. The strongest peak of energy loss can lie far higher. Over 8 eV ε₁ often grazes zero, so the plasmon can be many eV wide, and another zero could have counted. Its energy hasn't been tested against measurement."], "structure": {"cell": {"a": 3.436, "c": 20.648}, "sites": [["Hf", "6c", 0, 0, 0.2768], ["C", "3a", 0, 0, 0], ["Sb", "3b", 0, 0, 0.5]], "relaxed_in": "r²SCAN", "starting_structure": "a calculated one from the Alexandria database"}, "values": {"unscreened_plasma_energy_of_free_electrons_eV": 5.01, "least_unscreened_plasma_energy_over_polarisations_eV": 2.9, "polarisation_of_plasmon_and_onset": "across c", "lowest_plasmon_eV": 18.8, "interband_onset_eV": null, "reflectance_percent": {"450 nm": 42, "550 nm": 52, "633 nm": 51, "650 nm": 51}, "permittivity_at_633_nm": {"ε1": 1.1, "ε2": 13}, "dip_in_reflectance": {"wavelength_nm": 400, "reflectance_percent": 36}, "interband_ε2": {"0.5 eV": 42, "0.75 eV": 40, "1 eV": 36, "1.25 eV": 24, "1.5 eV": 14, "2 eV": 13, "3 eV": 9.9, "5 eV": 12}, "colour_CIELAB": {"L*": 77, "a*": -4, "b*": 9, "C*": 10}, "sunlight_absorbed_by_an_opaque_piece_percent": 42, "daylight_through_a_10_nm_film_percent": 32, "width_of_hyperbolic_range_eV": 0.0, "absorption_of_a_small_sphere_in_water_um2_per_um3": {"400 to 700 nm": 19, "700 to 1350 nm": 5.4}, "mean_interband_ε2_from_800_to_2500_nm": 31}, "ground_state": {"method": "r²SCAN", "program": "dft", "energy_above_hull_meV_per_atom": 99, "magnetic_order": "none"}, "notes_on_the_results": {"notes": ["The free electrons' plasma energy is 5.01 eV (5.8 across c and 2.9 along c). The plasmon is given for light polarised across c, where the crystal conducts best. That polarisation's ε₁ first rises through zero at 2.72 eV, but with an ε₂ of 8.4 that is too damped to count as a plasmon. The lowest zero that is sharp, or has little loss, is the plasmon at 18.80 eV.", "Up to 8 eV, the mean ε₂ of the transitions between bands has local peaks of 14 at 3.8 eV and 12 at 5.2 eV. For light polarised across c, the ε₂ of the transitions between bands is already over 1 at 0.3 eV, the lowest energy that is looked at, so no onset is given. A clear window, in which it stays under 1 just above the plasmon, is looked for only where the plasmon lies under 5 eV.", "At 633 nm, by axis, ε is −4.7 + 14i across c and 13 + 13i along c. Depending on the polarisation, it reflects 56% across c and 42% along c, a contrast of 14 points.", "Between 0.5 and 5 eV, a small sphere of it in water absorbs with its most prominent peak at 2.84 eV, where its cross-section for each volume is 24 μm² per μm³ and ε is 0.99 + 8.1i for the polarisation that absorbs most. By 5 eV that cross-section has risen further, to 41. The sphere's plasmon needs ε₁ near −3.5 and a small ε₂.", "From 1.34 eV to 2.72 eV, ε₁ is negative for one polarisation and positive for another, and that is the widest of several such stretches. But to count as hyperbolic it has to be larger in size than ε₂ in both, and no such range is 0.05 eV wide. Within that stretch it comes nearest at 1.63 eV, where ε is −10 + 15i across c and 8.6 + 12i along c.", "The remaining notes are on the crystal's structure and ground state.", "Another structure of this formula, one from Alexandria in space group P6_3/mmc, lies 74 meV per atom below the crystal."]}, "run_times": {"this_property": ["r²SCAN single point with independent-particle optics (4 atoms, 1,024 k-points, 69 bands, k·p interpolation between the k-points): 68 s on 4 vCPUs (Intel Xeon)."]}}